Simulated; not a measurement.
{"formula": "PbTaSe2", "space_group": "P-6m2", "property": "electric field gradients and quadrupole couplings", "method": {"name": "r²SCAN", "program": "dft", "known_error": "In our tests on 74 crystals, 83 quadrupole couplings of various elements lay typically 10% from the measured ones, and within 25% four times in five, though small ones can be far off."}, "notes": ["The gradients are for atoms at rest. Vzz is the tensor's principal value of largest size. A coupling is the size of eQVzz/h, for the isotope's tabulated quadrupole moment Q (Stone, IAEA, INDC(NDS)-0833, 2021).", "Spin–orbit coupling is left out, which can move the gradients at and beside Pb and Ta. In our tests it moved some heavy elements' by next to nothing, and Bi's in Bi₂Se₃ by over half.", "We haven't compared a gradient at Pb with measurement, so the known error doesn't cover it."], "caution": "Some of these results are doubtful; see the notes after them.", "values": {"sites": {"Pb": {"Vzz_1e21_V_per_m2": 76.1, "asymmetry": 0.0}, "Ta": {"Vzz_1e21_V_per_m2": -8.82, "asymmetry": 0.0, "Vzz_axis": "along c", "isotope": "181Ta", "quadrupole_coupling_size_MHz": 676, "highest_NQR_line_MHz": 145}, "Se": {"Vzz_1e21_V_per_m2": 0.58, "asymmetry": 0.0}}}, "structure": {"cell": {"a": 3.471, "c": 8.982}, "sites": [["Pb", "1a", 0, 0, 0], ["Ta", "1b", 0, 0, 0.5], ["Se", "2h", "1/3", "2/3", 0.3157]], "relaxed_in": "r²SCAN", "starting_structure": "a calculated one from the Open Quantum Materials Database"}, "ground_state": {"method": "r²SCAN", "program": "dft", "energy_above_hull_meV_per_atom": 73, "magnetic_order": "none"}, "notes_on_the_results": {"notes": ["By Löwdin's projections, Ta's d orbitals hold 4.02 electrons, and dxy + dx²−y² − (dxz + dyz)/2 − dz² is 0.00, with z along the axis of Vzz. These counts move charge from anions to cations, so they compare only between sites with like neighbours, and to about 0.03 electron. A positive imbalance makes Vzz more positive, but uneven p orbitals, which aren't counted, often outweigh it.", "At Pb and Se, a coarser mesh of k-points may change the gradient by up to a quarter, or by 0.04 × 10²¹ V/m² where it is small.", "The remaining notes are on the crystal's structure and ground state.", "The crystal lies 73 meV per atom above another structure of this formula, one built by analogy with a form of PbTaS₂, in space group P6_3/mmc.", "Another structure of this formula, a measured one (COD 1537921) in space group P-6m2 too but with its atoms arranged differently, lies 72 meV per atom below the crystal."]}, "run_times": {"this_property": ["r²SCAN single point with electric field gradients (4 atoms, 13,312 k-points): 19 s on 16 vCPUs (AMD EPYC).", "r²SCAN single point with electric field gradients (4 atoms, 5,184 k-points): 26 s on 4 vCPUs (AMD EPYC).", "r²SCAN single point (4 atoms, 2,888 k-points): 36 s on 4 vCPUs (AMD EPYC).", "Together these used 9.2 vCPU-minutes."]}}